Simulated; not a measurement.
{"formula": "BaIn2Se4", "space_group": "Fddd", "property": "surface energy and band edges", "of": {"face": "(0 1 0)", "terminations": ["Se, with 2 Ba at 0.73 Å beneath it as cut", "Se, with In at 0.70 Å beneath it as cut"]}, "method": {"name": "r²SCAN+rVV10 on a slab, with HSE06 for the band edges that are marked so", "program": "dft", "known_error": "In our tests on ten faces, ionisation energies were on average 0.4 eV off in HSE06 and 0.8 in r²SCAN, and up to 1.1 and 1.7 too low (MgO), and seven faces' affinities 0.3 and 0.4 eV off on average, and up to 0.9 and 1.2; the surface energy is untested."}, "notes": ["The band edges are the crystal's own, and leave out the face's states in the gap, which either side may hold.", "The cut parts a slightly buckled plane of atoms, and a face that ends in the whole plane can have very different values.", "The cut breaks 7.7 Ba–Se (3.35 to 3.42 Å) and 2.6 In–Se (2.55 to 2.63 Å) bonds per nm², for the two new faces together.", "The slab's two sides differ, so its energy and stress are their means, and any pair of numbers is in the order of the terminations.", "The slab is bare and stoichiometric. A learned potential (PET-OMat) chose its cut and starting positions, from which r²SCAN+rVV10 relaxed it, with its middle held. A reconstruction may have been missed.", "The remaining notes are on the crystal's structure and ground state.", "The gap in r²SCAN+rVV10 is typically 20 to 30% too narrow, by our tests."], "values": {"mean_surface_energy_J_per_m2": 0.6, "ionisation_energy_eV": [5.11, 6.57], "electron_affinity_eV": [2.89, 4.35], "ionisation_energy_hse06_eV": [5.39, 6.82], "electron_affinity_hse06_eV": [2.72, 4.15], "filled_surface_states_above_valence_top_eV": 0.52, "mean_tensile_surface_stress_averaged_over_directions_N_per_m": 0.2, "outer_atoms_move_out_from_slab_middle_A": [{"Se": 0.15}, {"Se": 0.17}]}, "structure": {"origin_choice": 2, "cell": {"a": 13.639, "b": 22.529, "c": 22.768}, "sites": [["Ba", "8a", 0.125, 0.125, 0.125], ["Ba", "8b", 0.125, 0.125, 0.625], ["Ba", "16g", 0.125, 0.125, 0.3726], ["In", "32h", 0.0868, 0.3043, 0.2498], ["In", "32h", 0.1245, 0.2613, 0.7507], ["Se", "32h", 0.001, 0.25, 0.3372], ["Se", "32h", 0.0014, 0.2504, 0.6633], ["Se", "32h", 0.0043, 0.0927, 0.2488], ["Se", "32h", 0.0166, 0.0853, 0.7512]], "relaxed_in": "r²SCAN+rVV10", "starting_structure": "a calculated one from the Materials Project", "slab": {"atoms": 112, "thickness_A": 22.5, "surface_cell": {"a": 13.27, "b": 13.27, "gamma": 118.2}}}, "ground_state": {"method": "r²SCAN+rVV10", "program": "dft", "energy_above_hull_meV_per_atom": 0, "magnetic_order": "none"}, "run_times": {"this_property": ["The learned potential PET-OMat, first guess at the structure, which DFT may not use (56 atoms): 7 s on 4 vCPUs (AMD EPYC).", "The learned potential PET-OMat, screening and relaxations of candidate slabs, 4 runs: from 96 s (at most 128 atoms, 1 face) to 7.9 min (at most 128 atoms, 9 faces) on 16 vCPUs, summing to 19 min.", "r²SCAN+rVV10 single point, 22 runs: from 8 s (56 atoms, 1 k-point, cell with vacuum) to 21 min (112 atoms, 25 k-points, cell with vacuum) on 16 vCPUs, summing to 77 min.", "r²SCAN+rVV10 single point (168 atoms, 16 k-points, cell with vacuum): 18 min on 32 vCPUs (Intel Xeon).", "r²SCAN+rVV10 single point (56 atoms, 12 k-points): 76 s on 4 vCPUs (Intel Xeon 6975P-C).", "r²SCAN+rVV10 single point (56 atoms, 4 k-points, cell with vacuum): 4 s on one H100 GPU.", "r²SCAN+rVV10 relaxation in a fixed cell, 7 runs (cell with vacuum): from 60 s (112 atoms, 4 k-points, 2 steps) to 10 min (112 atoms, 4 k-points, 7 steps) on 16 vCPUs, summing to 22 min.", "r²SCAN+rVV10 relaxation in a fixed cell (56 atoms, 4 k-points, cell with vacuum, 5 steps): 5 s on one H100 GPU.", "r²SCAN+rVV10 single point with band energies, 6 runs: from 14 s (56 atoms, 4 k-points, bands at 1 k-point) to 21 min (168 atoms, 4 k-points, bands at 12 k-points, cell with vacuum) on 16 vCPUs, summing to 63 min.", "HSE06 single point (56 atoms, 3 k-points): 23 s on 32 vCPUs (AMD EPYC).", "HSE06 single point, 4 runs (1 k-point, cell with vacuum): from 35 s (56 atoms) to 2.1 min (112 atoms) on 16 vCPUs (AMD EPYC), summing to 3.9 min.", "Together these used 59 vCPU-hours and 9 s of an H100.", "These runs were for 6 cuts of its faces together."]}}